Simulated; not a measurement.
{"formula": "MgZrRuIr", "space_group": "F-43m", "property": "optical response and colour of a metal", "method": {"name": "r²SCAN", "program": "dft", "known_error": "In our tests on 21 metals, its reflectance near 633 nm missed the measured one by 4 percentage points in the median, but by 19 to 28 in copper, TiN and AuAl₂, and in an earlier test by 38 in VN."}, "notes": ["The spectrum is that of independent particles, without local fields or spin–orbit coupling. The free electrons' damping isn't calculated, but taken as 0.1 eV. The transitions between bands are smeared by 0.1 eV, and their lifetimes, which would smooth peaks and dips, are left out.", "A reflectance is a flat surface's at normal incidence, and the colour is that of its mirror reflection in daylight. They and ε are means over polarisations. The film is free-standing and has that mean ε, and the sunlight is AM1.5G. The sphere is far smaller than the wavelength, and a value for a range is a mean over photon energy. The dip is the lowest clear local minimum from 390 to 750 nm, and its place is only rough.", "The lowest plasmon is taken as the first energy at which ε₁ rises through zero with an ε₂ under 2, or under 5 if that zero is sharp. The strongest peak of energy loss can lie far higher. Over 8 eV ε₁ often grazes zero, so the plasmon can be many eV wide, and another zero could have counted. Its energy hasn't been tested against measurement."], "values": {"unscreened_plasma_energy_of_free_electrons_eV": 5.61, "lowest_plasmon_eV": 13.07, "interband_onset_eV": null, "reflectance_percent": {"450 nm": 46, "550 nm": 38, "633 nm": 58, "650 nm": 60}, "permittivity_at_633_nm": {"ε1": -5.9, "ε2": 16}, "dip_in_reflectance": {"wavelength_nm": 520, "reflectance_percent": 35}, "interband_ε2": {"0.5 eV": 46, "0.75 eV": 31, "1 eV": 18, "1.25 eV": 23, "1.5 eV": 25, "2 eV": 14, "3 eV": 18, "5 eV": 13}, "plasmonic_quality_−ε1/ε2_at_633_nm": 0.38, "colour_CIELAB": {"L*": 71, "a*": 17, "b*": -2, "C*": 17}, "sunlight_absorbed_by_an_opaque_piece_percent": 43, "daylight_through_a_10_nm_film_percent": 38, "absorption_of_a_small_sphere_in_water_um2_per_um3": {"400 to 700 nm": 14, "700 to 1350 nm": 5.7}, "mean_interband_ε2_from_800_to_2500_nm": 27}, "structure": {"cell": {"a": 6.366}, "sites": [["Mg", "4a", 0, 0, 0], ["Zr", "4b", 0.5, 0.5, 0.5], ["Ru", "4c", 0.25, 0.25, 0.25], ["Ir", "4d", 0.75, 0.75, 0.75]], "relaxed_in": "r²SCAN", "starting_structure": "a calculated one from the Alexandria database"}, "ground_state": {"method": "r²SCAN", "program": "dft", "energy_above_hull_meV_per_atom": 23, "magnetic_order": "none"}, "notes_on_the_results": {"notes": ["The mean ε₁ first rises through zero at 1.40 eV, but with an ε₂ of 24 that is too damped to count as a plasmon. The lowest zero that is sharp, or has little loss, is the plasmon at 13.07 eV.", "Up to 8 eV, the mean ε₂ of the transitions between bands has local peaks of 50 at 0.4 eV, 26 at 1.6 eV and 18 at 3.0 eV. It is already over 1 at 0.3 eV, the lowest energy that is looked at, so no onset is given. A clear window, in which it stays under 1 just above the plasmon, is looked for only where the plasmon lies under 5 eV.", "Between 0.5 and 5 eV, a small sphere of it in water absorbs with its most prominent peak at 2.18 eV, where its cross-section for each volume is 22 μm² per μm³ and ε is −0.63 + 10i. By 5 eV that cross-section has risen further, to 42. The sphere's plasmon needs ε₁ near −3.5 and a small ε₂."]}, "run_times": {"this_property": ["r²SCAN single point with independent-particle optics (4 atoms, 1,024 k-points, 64 bands, k·p interpolation between the k-points): 30 s on 4 vCPUs (AMD EPYC)."]}}